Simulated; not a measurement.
{"formula": "La2Zn3Sn3", "space_group": "Pmmm", "property": "electric field gradients and quadrupole couplings", "method": {"name": "r²SCAN", "program": "dft", "known_error": "In our tests on 74 crystals, 83 quadrupole couplings of various elements lay typically 10% from the measured ones, and within 25% four times in five, though small ones can be far off."}, "notes": ["The gradients are for atoms at rest. Vzz is the tensor's principal value of largest size. A coupling is the size of eQVzz/h, for the isotope's tabulated quadrupole moment Q (Stone, IAEA, INDC(NDS)-0833, 2021). A site's number counts its element's sites in the structure's order.", "Spin–orbit coupling is left out, which can move the gradients at and beside Sn. In our tests it moved some heavy elements' by next to nothing, and Bi's in Bi₂Se₃ by over half."], "caution": "Some of these results are doubtful; see the notes after them.", "values": {"sites": {"La": {"Vzz_1e21_V_per_m2": 1.8, "asymmetry": 0.45, "Vzz_axis": "along c", "isotope": "139La", "quadrupole_coupling_size_MHz": 8.97, "highest_NQR_line_MHz": 1.88}, "Zn1": {"Vzz_1e21_V_per_m2": -2.77, "asymmetry": 0.34, "isotope": "67Zn", "quadrupole_coupling_size_MHz": 8.16, "highest_NQR_line_MHz": 2.4}, "Zn2": {"Vzz_1e21_V_per_m2": 3.04, "asymmetry": 0.04, "isotope": "67Zn", "quadrupole_coupling_size_MHz": 8.97, "highest_NQR_line_MHz": 2.69}, "Sn1": {"Vzz_1e21_V_per_m2": 19.1, "asymmetry": 0.2}, "Sn2": {"Vzz_1e21_V_per_m2": 22.0, "asymmetry": 0.68}, "Sn3": {"Vzz_1e21_V_per_m2": 21.9, "asymmetry": 0.49}}}, "structure": {"cell": {"a": 4.558, "b": 4.608, "c": 9.369}, "sites": [["La", "2q", 0, 0, 0.2501], ["Zn", "1e", 0, 0.5, 0], ["Zn", "2t", 0.5, 0.5, 0.2042], ["Sn", "1b", 0.5, 0, 0], ["Sn", "1d", 0.5, 0, 0.5], ["Sn", "1g", 0, 0.5, 0.5]], "relaxed_in": "r²SCAN", "starting_structure": "a guess, made by putting other elements into a known structure and scaling its cell"}, "ground_state": {"method": "r²SCAN", "program": "dft", "energy_above_hull_meV_per_atom": 183, "magnetic_order": "none"}, "notes_on_the_results": {"notes": ["At La, a coarser mesh of k-points changes the gradient by 9%.", "At Zn1, Zn2, Sn1, Sn2 and Sn3, a coarser mesh of k-points may change the gradient by up to a quarter, or by 0.04 × 10²¹ V/m² where it is small.", "The remaining notes are on the crystal's structure and ground state.", "The crystal's relaxation moved far from the starting structure."]}, "run_times": {"this_property": ["r²SCAN single point with electric field gradients, 2 runs (8 atoms): 15 s (968 k-points) and 26 s (2,028 k-points) on 16 vCPUs (AMD EPYC)."]}}